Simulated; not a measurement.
{"formula": "Li2BaGeSeS3", "space_group": "Cm", "property": "relaxed structure and formation energy", "method": {"name": "r²SCAN", "program": "dft", "known_error": "On compounds other than oxides and halides in our tests, it missed measured formation enthalpies by 0.06 eV per atom and volumes by 1.6% on average. Its competing phases and elements may have used any of our builds. Put on one zero, their energies agreed within 0.13 meV per atom in nine of ten, but about one magnetic run in fifty ended in another state."}, "notes": ["A learned potential took the relaxation's first steps, and DFT finished it. No distortion of lower symmetry was looked for, except any that an order of spins or orbitals brings, so the crystal may be unstable against one.", "The hull is built from a list of measured and predicted phases of these elements, in the same method. Most of those were relaxed by a learned potential and then loosely by DFT, which in a few left the potential's cell as it was.", "A label such as S1 counts that element's sites, in the structure's order.", "The formation energy is relative to bcc Li, bcc Ba, diamond Ge, trigonal Se and orthorhombic S₈.", "Our list of phases has no other structure of this formula, so none was compared.", "The gap in r²SCAN is typically 20 to 30% too narrow, by our tests."], "values": {"formation_energy_eV_per_atom": -1.423, "energy_above_hull_meV_per_atom": 4, "cohesive_energy_eV_per_atom": 3.98, "band_gap_eV": 2.33, "gap_is_direct": true, "least_direct_gap_eV": 2.33, "density_g_per_cm3": 3.54, "volume_Å3_per_atom": 23.42, "magnetic_order": "none", "dimensions_of_bonding": 3, "is_polar": true, "nearest_neighbours_Å": {"Ge–S": 2.22, "Ge–Se": 2.35, "Li–S": 2.49, "Ba–S": 3.21}, "neighbours": {"Li": "3 S (1 at 2.49, 1 at 2.55 and 1 at 2.57 Å) and 1 Se at 2.64 Å [LiS₃Se, with angles of 93 to 150°]", "Ba": "6 S (3 at 3.21, 2 at 3.32 and 1 at 3.42 Å) and 2 Se at 3.24 and 3.36 Å [BaS₆Se₂ triangular dodecahedron]", "Ge": "3 S at 2.22 Å and 1 Se at 2.35 Å [GeS₃Se tetrahedron]", "Se": "1 Ge at 2.35 Å, 2 Li at 2.64 Å and 2 Ba at 3.24 and 3.36 Å", "S1": "1 Ge at 2.22 Å, 2 Li at 2.49 Å and 2 Ba at 3.21 and 3.42 Å", "S2": "1 Ge at 2.22 Å, 2 Li at 2.55 and 2.57 Å and 2 Ba at 3.21 and 3.32 Å"}, "shortest_distances_of_other_pairs_Å": {"Li–Ge": 3.88, "Li–Ba": 3.91}, "lowest_mixture_of_other_formulas": [{"formula": "Li2BaGeS4", "space_group": "I-42m", "share_of_atoms": 0.75, "formation_energy_eV_per_atom": -1.456, "structure_is_from": "Alexandria"}, {"formula": "Li2BaGeSe4", "space_group": "I-42m", "share_of_atoms": 0.25, "formation_energy_eV_per_atom": -1.341, "structure_is_from": "OQMD"}], "energy_above_that_mixture_meV_per_atom": 4}, "structure": {"cell": {"a": 8.225, "b": 9.451, "c": 6.297, "beta": 130.05}, "sites": [["Li", "4b", 0, 0.2416, 0], ["Ba", "2a", 0.4967, 0, 0.5089], ["Ge", "2a", 0.9794, 0, 0.4854], ["Se", "2a", 0.3403, 0, 0.8867], ["S", "2a", 0.9565, 0, 0.1139], ["S", "4b", 0.3264, 0.3085, 0.492]], "relaxed_in": "r²SCAN", "before_relaxation": {"source": "a calculated one from the Open Quantum Materials Database", "space_group": "Cm", "cell": {"a": 8.276, "b": 9.498, "c": 6.33, "beta": 130.29}, "sites": [["Li", "4b", 0, 0.2411, 0], ["Ba", "2a", 0.4981, 0, 0.5063], ["Ge", "2a", 0.9807, 0, 0.4834], ["Se", "2a", 0.3452, 0, 0.8859], ["S", "2a", 0.9576, 0, 0.1104], ["S", "4b", 0.328, 0.3079, 0.4916]]}}, "notes_on_the_results": {"notes": ["Through its 1 Se and 3 S, Li shares edges with 4 Ba, and corners with 4 Li (Li–S/Se–Li 133 to 141°) and 4 Ge. Through its 2 Se and 6 S, Ba shares edges with 8 Li and 2 Ge, and corners with 8 Ba and 4 Ge. Through its 1 Se and 3 S, Ge shares edges with 2 Ba, and corners with 8 Li and 4 Ba.", "No moments survive from a start with parallel spins.", "The band gap is direct, at the zone-boundary point k = (1, 0, −0.5). Here k is in the reciprocal axes of the conventional cell."]}, "run_times": {"relaxation_and_ground_state": ["The learned potential PET-MAD, first guess at the structure, which DFT may not use (8 atoms): 15 s on 4 vCPUs (AMD EPYC).", "r²SCAN single point, 2 runs (8 atoms): 11 s (200 k-points) and 18 s (60 k-points, spin-polarised) on 4 vCPUs.", "r²SCAN relaxation (8 atoms, 60 k-points, 5 steps): 22 s on 4 vCPUs (Intel Xeon).", "r²SCAN single point with band energies, 2 runs (8 atoms, 60 k-points): 15 s (bands at 5 k-points) and 16 s (bands at 106 k-points) on 4 vCPUs.", "Together these used 6.5 vCPU-minutes."]}}